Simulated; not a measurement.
{"about": "The threshold displacement energy is the least kinetic energy that one atom of a crystal has to be given for a defect to be left behind. It decides which ions and electrons damage the crystal in plasma etching, ion implantation and electron microscopy, and it depends strongly on the direction of the kick.", "case": "Al, bonded to 6 F, in AlF3 (α-AlF₃ structure), kicked in one direction (random direction 5, along [−0.73 1 −0.27 0.68], 43° from pointing at a bonded neighbour)", "series": ["Displacing Al, bonded to 6 F, in AlF3 (α-AlF₃ structure), as the kick's direction (indexed in hexagonal axes) changes", "Displacing an atom A, bonded to 6 X, in crystals AX3 of the α-AlF₃ structure, with the kick's direction fixed (random direction 5, along [−0.73 1 −0.27 0.68], 43° from pointing at a bonded neighbour), as the crystal changes"], "method": "Born–Oppenheimer molecular dynamics in r²SCAN, in VASP (plane waves to 450 eV, the PAW files Al_GW, F_GW_new, the Γ point alone, no spin, and Gaussian smearing of 0.1 eV), in a cell of 176 atoms at the lattice constants of r²SCAN. One atom of the relaxed crystal is given the kick, and our own velocity Verlet integrator moves the atoms on VASP's forces. Friction on the half of the atoms that lie farthest from the kick stands in for the rest of the crystal. A trajectory ends once every atom is back on a site of its own element, though not necessarily its first one, or once the damage has stopped changing. What is left is then relaxed, and counts as damage if an atom is still out of place and the cell lies over 0.5 eV above the perfect one. The kick is raised in strides of 20%, or more while no atom gets far, and the first stride that leaves damage is halved. Where an atom first went over 1.8 bonds and came back, at under two thirds of the threshold, the kicks 9.5% on either side are tried too. In this direction the damage was watched three times as long as in others, since that of one kick had healed, or seemed to change, after the usual time.", "limits": "The nuclei are classical and start at rest, with no thermal or zero-point motion, which would blur the threshold. The electrons stay in their lowest state without spin, so excited states and doping play no part. The cell as a whole is neutral, though a vacancy and an interstitial in it can take opposite charges. Damage counts as lasting if it's still there at the end, however small the barrier to its healing, so much of it may not survive at room temperature. A stronger kick doesn't always leave more damage, and a narrow window of damage can be missed between the kicks that were tried, or below them.", "tests_of_the_method": "The cell's size, the friction and the rules for ending a trajectory were tested without DFT, on 180 thresholds in eight classical models of Si, diamond, SiC, GaN, CdTe, quartz and MgO, against longer runs in cells of about 4,000 atoms with no friction, and with the damage relaxed in both. Of the thresholds for any damage, 60% were the same and 86% within 20%, but 8% differed by over a factor of 1.5, and those for a vacancy and an interstitial did about as well. In the same models a search in steps of 9.5% found a lower window of damage in a tenth of the cases, a median 30% lower. The PAW files' errors at short range are from two free atoms' energy in r²SCAN, in VASP at 400 eV, less that with all electrons, in PySCF. Of 24 relaxed vacancy–interstitial pairs that were drawn at random (in Al2O3, AlN, GaAs, Ge, MgO, Si3N4, SiC, SiGe, SiO2), and run for 0.5 ps at about 250 K, 24 lasted. ", "lab_check": "In crystals of this sort these thresholds haven't been checked against measurements. In oxides, the same method's least thresholds for O came out 60% and 72% under two measured ones.", "crystal_in_r²SCAN": {"name": "AlF3 (α-AlF₃ structure)", "axes_in_which_directions_are_indexed_Å": {"a": [4.844, 0.0, 0.0], "b": [-2.422, 4.195, 0.0], "c": [0.0, 0.0, 12.475]}, "volume_per_atom_Å³": 10.56, "masses_Da": {"Al": 26.98, "F": 19.0}, "shortest_distance_between_the_supercell's_images_Å": 12.9, "the_struck_atom's_bonds_Å": {"F": [1.8, 1.8, 1.8, 1.8, 1.8, 1.8]}, "the_struck_atom's_Bader_charge": 2.58, "mean_Bader_charges": {"Al": 2.58, "F": -0.86}}, "direction": {"name": "random direction 5, along [−0.73 1 −0.27 0.68], 43° from pointing at a bonded neighbour", "unit_vector": [-0.464, 0.47, 0.751], "atoms_near_its_line": [{"element": "F", "ahead_Å": 0.19, "aside_Å": 1.79}, {"element": "F", "ahead_Å": 1.23, "aside_Å": 1.31}, {"element": "F", "ahead_Å": 1.3, "aside_Å": 1.24}, {"element": "F", "ahead_Å": 3.6, "aside_Å": 0.8}, {"element": "Al", "ahead_Å": 4.9, "aside_Å": 1.03}]}, "threshold_displacement_energy_in_r²SCAN": {"for_any_lasting_damage": {"eV": 64.5, "between_eV": [61.6, 67.5]}, "for_a_vacancy_and_an_interstitial": {"eV": 64.5, "between_eV": [61.6, 67.5]}, "about": "Each is the middle of the two kicks that it lies between. The second needs an empty site: one that is left over when as many sites as possible are each given an atom of their own, within 0.8 of their shortest bond, or 0.65 for an atom of another element that has a nearer site. In this open network, an atom with up to four neighbours also fills its first site while it keeps half of them, and has no bond to its own element. And a left-over site with up to four neighbours counts as empty only if the changes in all the atoms' coordination numbers, taken without sign and with 2 more for each bond between anions, add up to more than its own number of neighbours. Otherwise the network is taken to have only switched bonds. The second is usually sought up to three times the first, or 153 eV. The first also counts switched bonds and swapped atoms, if they cost over 0.5 eV. Either counts damage among any of the crystal's elements, and not only the struck one."}, "kicks_tried_in_r²SCAN": [{"kick_eV": 11.9, "outcome": "no damage: the crystal healed", "farthest_move_of_the_struck_atom_Å": 1.35, "most_kinetic_energy_of_another_atom_eV": 1.7, "fs": 126, "steps": 42, "drift_in_energy_as_percent_of_the_kick": 0.6}, {"kick_eV": 14.3, "outcome": "no damage: the crystal healed", "farthest_move_of_the_struck_atom_Å": 1.76, "most_kinetic_energy_of_another_atom_eV": 2.0, "fs": 166, "steps": 56, "drift_in_energy_as_percent_of_the_kick": 0.7}, {"kick_eV": 17.2, "outcome": "no damage: the crystal healed", "farthest_move_of_the_struck_atom_Å": 2.03, "most_kinetic_energy_of_another_atom_eV": 2.3, "fs": 183, "steps": 64, "drift_in_energy_as_percent_of_the_kick": 0.4}, {"kick_eV": 20.6, "outcome": "no damage: the crystal healed", "farthest_move_of_the_struck_atom_Å": 2.33, "most_kinetic_energy_of_another_atom_eV": 2.6, "fs": 285, "steps": 91, "drift_in_energy_as_percent_of_the_kick": 0.1}, {"kick_eV": 24.8, "outcome": "no damage: the crystal healed", "farthest_move_of_the_struck_atom_Å": 3.22, "most_kinetic_energy_of_another_atom_eV": 2.9, "fs": 256, "steps": 89, "drift_in_energy_as_percent_of_the_kick": -0.3}, {"kick_eV": 27.1, "outcome": "no damage: the crystal healed", "farthest_move_of_the_struck_atom_Å": 3.46, "most_kinetic_energy_of_another_atom_eV": 3.0, "fs": 308, "steps": 107, "drift_in_energy_as_percent_of_the_kick": -0.2}, {"kick_eV": 29.7, "outcome": "no damage: the crystal healed", "farthest_move_of_the_struck_atom_Å": 3.62, "most_kinetic_energy_of_another_atom_eV": 3.1, "fs": 537, "steps": 167, "drift_in_energy_as_percent_of_the_kick": -0.5}, {"kick_eV": 32.6, "outcome": "no damage: the crystal healed", "farthest_move_of_the_struck_atom_Å": 3.7, "most_kinetic_energy_of_another_atom_eV": 3.2, "fs": 417, "steps": 142, "drift_in_energy_as_percent_of_the_kick": -0.3}, {"kick_eV": 35.7, "outcome": "no damage: the crystal healed", "farthest_move_of_the_struck_atom_Å": 3.78, "most_kinetic_energy_of_another_atom_eV": 3.2, "fs": 381, "steps": 140, "drift_in_energy_as_percent_of_the_kick": -0.2}, {"kick_eV": 42.8, "outcome": "no damage: the crystal healed", "farthest_move_of_the_struck_atom_Å": 4.09, "most_kinetic_energy_of_another_atom_eV": 4.5, "fs": 659, "steps": 215, "drift_in_energy_as_percent_of_the_kick": 0.0}, {"kick_eV": 51.4, "outcome": "no damage: the crystal healed", "farthest_move_of_the_struck_atom_Å": 4.0, "most_kinetic_energy_of_another_atom_eV": 6.7, "fs": 471, "steps": 176, "drift_in_energy_as_percent_of_the_kick": -0.3}, {"kick_eV": 61.6, "outcome": "no damage: the crystal healed", "farthest_move_of_the_struck_atom_Å": 4.11, "most_kinetic_energy_of_another_atom_eV": 10.0, "fs": 614, "steps": 217, "drift_in_energy_as_percent_of_the_kick": -0.2}, {"kick_eV": 67.5, "outcome": "damage (empty sites: 1 Al and 1 F; atoms between sites or sharing one: 2 Al and 2 F; atoms that are shifted, but keep their neighbours: 2 F)", "farthest_move_of_the_struck_atom_Å": 4.16, "most_kinetic_energy_of_another_atom_eV": 13.6, "stored_energy_eV": 10.32, "fs": 1793, "steps": 509, "drift_in_energy_as_percent_of_the_kick": -0.8}, {"kick_eV": 74.0, "outcome": "damage (empty sites: 1 Al; atoms between sites or sharing one: 1 Al and 1 F)", "farthest_move_of_the_struck_atom_Å": 4.21, "most_kinetic_energy_of_another_atom_eV": 17.9, "stored_energy_eV": 6.51, "fs": 1148, "steps": 363, "drift_in_energy_as_percent_of_the_kick": -0.8}], "course_of_the_weakest_damaging_kick_in_r²SCAN": {"kick_eV": 67.5, "columns": ["fs", "the struck atom's distance from its site, Å", "its kinetic energy, eV", "the cell's potential energy, eV"], "rows": [[3.59, 0.77, 59.34, 7.87], [5.18, 1.09, 53.46, 12.31], [7.42, 1.52, 50.08, 12.11], [10.98, 2.18, 46.48, 14.21], [16.02, 2.99, 27.73, 27.03], [23.94, 3.9, 18.12, 29.89], [36.43, 4.15, 4.5, 32.77], [54.15, 3.86, 1.61, 36.72], [80.19, 3.32, 0.43, 41.4], [121.71, 3.72, 1.61, 38.36], [182.03, 3.95, 0.36, 36.38], [269.72, 3.27, 0.23, 30.22], [408.36, 3.1, 0.11, 23.79], [608.39, 2.8, 0.12, 16.69], [910.78, 2.73, 0.01, 12.9], [1368.45, 3.23, 0.01, 10.92]], "highest_potential_energy": {"eV": 43.62, "as_percent_of_the_kick": 65, "fs": 70.1, "the_struck_atom's_distance_from_its_site_Å": 3.5}, "most_kinetic_energy_of_another_atom": {"element": "F", "eV": 13.62, "fs": 30.6}, "closest_approaches_Å": {"Al–Al": 2.07, "Al–F": 1.18, "F–F": 1.72}, "error_of_the_PAW_files_for_two_free_atoms_that_close_as_percent_of_the_kick": {"Al–F": -0.3}}, "what_it_leaves_in_r²SCAN": {"kick_eV": 67.5, "the_struck_atom_ends": "between sites, 3.0 Å from its start", "empty_sites": [{"element": "Al", "from_the_struck_atom's_site_Å": 0.0}, {"element": "F", "from_the_struck_atom's_site_Å": 1.8}], "atoms_out_of_place": 6, "those_atoms": [{"atom": "another F (number 20)", "moved_Å": 4.04, "nearest_site": "F", "from_that_site_Å": 1.8, "from_the_nearest_empty_site_or_its_periodic_image_Å": 5.72, "neighbours_Å": [["Al", 1.62]]}, {"atom": "the struck Al (number 0)", "moved_Å": 3.04, "nearest_site": "F", "from_that_site_Å": 1.78, "from_the_nearest_empty_site_or_its_periodic_image_Å": 2.83, "neighbours_Å": [["F", 1.75], ["F", 1.78], ["F", 1.79], ["F", 1.81], ["F", 1.83], ["F", 1.86]]}, {"atom": "another F (number 5)", "moved_Å": 1.49, "nearest_site": "F", "from_that_site_Å": 1.08, "from_the_nearest_empty_site_or_its_periodic_image_Å": 1.49, "neighbours_Å": [["Al", 1.7], ["Al", 1.79]], "note": "It keeps the neighbours that it started with."}, {"atom": "another F (number 175)", "moved_Å": 1.48, "nearest_site": "F", "from_that_site_Å": 1.12, "from_the_nearest_empty_site_or_its_periodic_image_Å": 3.87, "neighbours_Å": [["Al", 1.71], ["Al", 1.83]]}, {"atom": "another Al (number 33)", "moved_Å": 1.26, "nearest_site": "Al", "from_that_site_Å": 1.26, "from_the_nearest_empty_site_or_its_periodic_image_Å": 6.8, "neighbours_Å": [["F", 1.62], ["F", 1.67], ["F", 1.69], ["F", 1.69], ["Al", 3.01]]}, {"atom": "another F (number 4)", "moved_Å": 0.9, "nearest_site": "F", "from_that_site_Å": 0.9, "from_the_nearest_empty_site_or_its_periodic_image_Å": 2.33, "neighbours_Å": [["Al", 1.75], ["Al", 1.81]], "note": "It keeps the neighbours that it started with."}], "atoms_that_took_a_like_atom's_site": 4, "stored_energy_eV": 10.32, "stored_as_percent_of_the_kick": 15}, "energies_by_method": {"about": "Single points in VASP, without spin, on the r²SCAN structures from the kick of 67.5 eV, each less the perfect cell's energy in the same method. They show how far the methods agree on the energies behind the threshold, and aren't thresholds themselves.", "potential_energy_of_its_highest_frame": {"r²SCAN": {"eV": 43.62}, "PBEsol": {"eV": 41.18, "percent_over_r²SCAN": -5.6}, "RPBE": {"eV": 42.36, "percent_over_r²SCAN": -2.9}, "HSE06": {"eV": 43.92, "percent_over_r²SCAN": 0.7}, "with_other_settings": {"r²SCAN on four k-points": {"eV": 43.63, "percent_over_r²SCAN": 0.0}}, "the_methods_agree_on_its_sign": true}, "energy_stored_in_the_relaxed_damage": {"r²SCAN": {"eV": 10.32}, "PBEsol": {"eV": 9.96, "percent_over_r²SCAN": -3.5}, "RPBE": {"eV": 10.43, "percent_over_r²SCAN": 1.1}, "HSE06": {"eV": 10.32, "percent_over_r²SCAN": 0.0}, "with_other_settings": {"r²SCAN on four k-points": {"eV": 10.32, "percent_over_r²SCAN": 0.0}}, "the_methods_agree_on_its_sign": true}, "spin": "In r²SCAN, a start from parallel moments on the atoms around the damage finds no lower state with spin."}, "projectiles_from_r²SCAN's_threshold_for_any_damage": {"about": "The least energy with which each could hand a free atom of this element 64.5 eV, in one head-on collision. These aren't a real ion's thresholds: it loses energy on its way in and pushes on several atoms at once, but in a compound can hand on more by way of another element's atom.", "ions_eV": {"H": 464.0, "He": 143.0, "B": 79.0, "F": 66.5, "Ar": 67.0, "As": 82.8, "Xe": 114.0}, "electron_keV": 524.0}, "doubts": ["Some of these results are doubtful; see the notes after them."], "structures": {"about": "Lengths are in Å, positions are Cartesian, and atoms are counted from 0.", "primitive_cell": {"symbols": ["Al", "Al", "F", "F", "F", "F", "F", "F"], "cell": [[2.422, 1.3984, 4.1584], [-2.422, 1.3984, 4.1584], [0.0, -2.7967, 4.1584]], "positions": [[0.0, 0.0, 6.2376], [0.0, 0.0, 0.0], [-0.4481, -1.3984, 5.198], [1.435, 0.3111, 5.198], [-0.987, 1.0872, 5.198], [0.4481, 1.3984, 7.2772], [-1.435, -0.3111, 7.2772], [0.987, -1.0872, 7.2772]]}, "struck_atom_of_the_primitive_cell": 0, "supercell_in_primitive_vectors": [[0, 3, -2], [-2, 0, 3], [2, 1, 0]], "struck_atom_of_the_supercell": {"number": 0, "starts_at": [-4.844, -2.797, 10.396]}, "supercell_after_the_kick_of_67.5_eV": {"symbols": ["Al", "Al", "F", "F", "F", "F", "F", "F", "Al", "Al", "F", "F", "F", "F", "F", "F", "Al", "Al", "F", "F", "F", "F", "F", "F", "Al", "Al", "F", "F", "F", "F", "F", "F", "Al", "Al", "F", "F", "F", "F", "F", "F", "Al", "Al", "F", "F", "F", "F", "F", "F", "Al", "Al", "F", "F", "F", "F", "F", "F", "Al", "Al", "F", "F", "F", "F", "F", "F", "Al", "Al", "F", "F", "F", "F", "F", "F", "Al", "Al", "F", "F", "F", "F", "F", "F", "Al", "Al", "F", "F", "F", "F", "F", "F", "Al", "Al", "F", "F", "F", "F", "F", "F", "Al", "Al", "F", "F", "F", "F", "F", "F", "Al", "Al", "F", "F", "F", "F", "F", "F", "Al", "Al", "F", "F", "F", "F", "F", "F", "Al", "Al", "F", "F", "F", "F", "F", "F", "Al", "Al", "F", "F", "F", "F", "F", "F", "Al", "Al", "F", "F", "F", "F", "F", "F", "Al", "Al", "F", "F", "F", "F", "F", "F", "Al", "Al", "F", "F", "F", "F", "F", "F", "Al", "Al", "F", "F", "F", "F", "F", "F", "Al", "Al", "F", "F", "F", "F", "F", "F"], "cell": [[-7.2661, 9.7886, 4.1584], [-4.8441, -11.1869, 4.1584], [2.422, 4.1951, 12.4751]], "positions": [[-7.22, -1.2, 11.42], [-4.84, -2.79, 4.16], [-5.48, -4.12, 9.22], [-3.33, -2.52, 9.42], [-6.59, -1.39, 9.73], [-5.58, -0.5, 11.54], [-6.61, -2.82, 11.7], [-3.97, -3.96, 11.59], [-4.81, -5.58, 14.55], [-4.9, -5.43, 8.37], [-5.24, -6.99, 13.51], [-3.33, -5.27, 13.63], [-5.82, -4.53, 13.51], [-4.39, -4.18, 15.63], [-6.28, -5.91, 15.58], [-3.88, -6.69, 15.63], [-7.17, -1.52, 14.64], [-7.44, -1.38, 8.2], [-5.48, -1.13, 13.83], [-6.88, 0.0, 15.55], [-11.93, 1.36, 13.57], [-7.72, -0.76, 13.15], [-8.72, -1.69, 15.56], [-6.29, -2.56, 15.72], [-9.62, 2.91, 14.58], [-9.74, 2.88, 8.26], [-9.46, 1.36, 13.39], [-8.17, 3.25, 13.57], [-10.68, 3.8, 13.49], [-9.2, 4.24, 15.62], [-11.02, 2.42, 15.6], [-8.67, 1.75, 15.59], [-9.68, -0.01, 18.71], [-10.77, 0.42, 12.96], [-10.11, -1.4, 17.65], [-8.25, 0.32, 17.67], [-10.67, 1.06, 17.66], [-9.24, 1.4, 19.75], [-11.12, -0.32, 19.74], [-8.71, -1.13, 19.72], [-0.12, -0.16, 6.38], [-0.01, 0.01, 0.0], [-0.44, -1.53, 5.29], [1.37, 0.25, 5.29], [-1.08, 0.8, 5.2], [0.39, 1.3, 7.32], [-1.54, -0.35, 7.37], [0.97, -1.17, 7.33], [-2.4, 1.38, 10.42], [-2.44, 1.36, 4.16], [-2.91, 0.01, 9.42], [-0.99, 1.73, 9.37], [-3.4, 2.48, 9.38], [-1.96, 2.79, 11.45], [-3.8, 1.08, 11.57], [-1.41, 0.29, 11.46], [-2.36, -1.41, 14.61], [-2.5, -1.49, 8.43], [-2.9, -2.68, 13.51], [-0.9, -1.11, 13.58], [-3.17, -0.18, 13.59], [-1.91, -0.02, 15.66], [-3.82, -1.68, 15.64], [-1.5, -2.55, 15.61], [-2.42, -4.13, 18.67], [-2.54, -4.12, 12.42], [-2.85, -5.54, 17.65], [-0.93, -3.84, 17.68], [-3.38, -3.05, 17.68], [-1.97, -2.8, 19.75], [-3.79, -4.6, 19.75], [-1.3, -5.3, 19.6], [-4.82, 5.56, 10.39], [-4.86, 5.55, 4.13], [-5.3, 4.13, 9.37], [-3.4, 5.76, 9.34], [-5.79, 6.63, 9.33], [-4.39, 6.96, 11.44], [-6.28, 5.28, 11.38], [-3.86, 4.48, 11.45], [-4.84, 2.88, 14.58], [-4.78, 2.8, 8.28], [-5.4, 1.47, 13.54], [-3.41, 3.11, 13.52], [-5.79, 3.93, 13.47], [-4.37, 4.23, 15.61], [-6.26, 2.51, 15.61], [-3.85, 1.71, 15.54], [-4.85, 0.0, 18.71], [-4.65, 0.11, 12.82], [-5.33, -1.38, 17.65], [-3.44, 0.34, 17.64], [-5.85, 1.09, 17.66], [-4.43, 1.43, 19.72], [-6.3, -0.33, 19.75], [-3.85, -1.12, 19.62], [-4.82, -2.76, 22.84], [-4.81, -2.79, 16.67], [-5.23, -4.23, 21.85], [-3.54, -2.36, 21.74], [-5.91, -1.71, 21.85], [-4.38, -1.36, 23.89], [-6.25, -3.1, 23.9], [-3.83, -3.83, 23.92], [-7.28, 7.02, 14.56], [-7.26, 6.95, 8.32], [-7.68, 5.67, 13.46], [-5.77, 7.31, 13.57], [-8.18, 8.15, 13.52], [-6.77, 8.39, 15.63], [-8.7, 6.73, 15.6], [-6.28, 5.91, 15.58], [-7.35, 4.28, 18.64], [-7.26, 4.26, 12.45], [-7.77, 2.84, 17.63], [-5.88, 4.55, 17.65], [-8.31, 5.38, 17.65], [-6.87, 5.68, 19.69], [-8.72, 3.9, 19.75], [-6.37, 3.13, 19.62], [-7.32, 1.27, 22.8], [-7.27, 1.42, 16.64], [-7.87, -0.1, 21.83], [-6.07, 1.59, 21.56], [-8.32, 2.47, 21.88], [-6.52, 2.63, 23.69], [-8.68, 1.11, 23.97], [-6.34, 0.2, 23.9], [0.0, 2.78, 14.55], [0.01, 2.8, 8.31], [-0.43, 1.38, 13.52], [1.43, 3.11, 13.52], [-0.99, 3.87, 13.51], [0.41, 4.17, 15.57], [-1.45, 2.46, 15.57], [1.01, 1.71, 15.6], [-0.02, 0.03, 18.71], [0.03, -0.01, 12.49], [-0.52, -1.33, 17.61], [1.43, 0.24, 17.63], [-0.98, 1.15, 17.68], [0.49, 1.4, 19.72], [-1.43, -0.32, 19.71], [0.98, -1.09, 19.73], [-2.4, 6.98, 14.55], [-2.44, 6.92, 8.36], [-2.85, 5.59, 13.51], [-0.92, 7.28, 13.58], [-3.35, 8.08, 13.49], [-1.95, 8.37, 15.59], [-3.85, 6.69, 15.59], [-1.44, 5.9, 15.61], [-2.44, 4.16, 18.72], [-2.41, 4.19, 12.47], [-2.92, 2.8, 17.64], [-1.05, 4.48, 17.64], [-3.45, 5.28, 17.71], [-1.97, 5.59, 19.73], [-3.86, 3.84, 19.78], [-1.47, 3.09, 19.77], [-4.84, 8.39, 18.7], [-4.82, 8.36, 12.49], [-5.32, 7.01, 17.68], [-3.41, 8.62, 17.65], [-5.77, 9.52, 17.66], [-4.36, 9.78, 19.73], [-6.33, 8.14, 19.68], [-3.87, 7.29, 19.79], [-4.88, 5.82, 22.52], [-4.86, 5.63, 16.64], [-5.53, 4.54, 21.45], [-3.32, 5.83, 21.82], [-5.87, 6.97, 21.77], [-4.44, 7.0, 23.82], [-5.32, 1.16, 26.25], [-5.31, 4.75, 23.78]]}}, "notes_on_the_results": {"doubts": ["At 67.5 eV one of the 2 sites that count as empty has its own atom only 0.83 bonds away, so there may be one vacancy fewer."]}, "run_times": ["r²SCAN relaxation of the crystal's own cell in VASP (8 atoms): 369 s on 16 vCPUs (Intel Xeon).", "r²SCAN relaxation in VASP (176 atoms): 437 s on 32 vCPUs (Intel Xeon).", "a leg of a r²SCAN trajectory in VASP, 41 runs (176 atoms): 497 to 3,757 s each on 32 vCPUs (AMD EPYC, Intel Xeon).", "r²SCAN relaxation after a trajectory, in VASP, 2 runs (176 atoms): 355 to 455 s each on 32 vCPUs (AMD EPYC).", "single points in VASP (r²SCAN, PBEsol, RPBE), 3 runs (176 atoms): 191 to 272 s each on 32 vCPUs (AMD EPYC, Intel Xeon).", "single point in VASP (r²SCAN), 4 runs (176 atoms): 262 to 662 s each on 32 vCPUs (AMD EPYC, Intel Xeon).", "single points in VASP (r²SCAN, HSE06), 3 runs (176 atoms): 1,157 to 1,565 s each on 32 vCPUs (Intel Xeon).", "r²SCAN single point in VASP, with Bader's charges by critic2 (176 atoms): 209 s on 32 vCPUs (AMD EPYC)."]}